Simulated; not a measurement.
{"formula": "MgPd5Cu2", "space_group": "I4/mmm", "property": "relaxed structure and formation energy", "method": {"name": "r²SCAN", "program": "dft", "known_error": "On alloys and other crystals with few anions or none in our tests, it missed measured formation enthalpies by 0.05 eV per atom and volumes by 1.5% on average. Its competing phases and elements may have used any of our builds. Put on one zero, their energies agreed within 0.13 meV per atom in nine of ten, but about one magnetic run in fifty ended in another state."}, "notes": ["A learned potential took the relaxation's first steps, and DFT finished it. No distortion of lower symmetry was looked for, except any that an order of spins or orbitals brings, so the crystal may be unstable against one.", "The hull is built from a list of measured and predicted phases of these elements, in the same method. Most of those were relaxed by a learned potential and then loosely by DFT, which in a few left the potential's cell as it was.", "In our tests the cohesive energies of 22 transition metals missed by 0.4 eV per atom on average, and a compound carries its elements' errors in proportion.", "The states at the Fermi level are averaged over about 0.1 eV.", "A label such as Pd1 counts that element's sites, in the structure's order.", "The formation energy is relative to hcp Mg, fcc Pd (ferromagnetic in r²SCAN, unlike the real metal; the moments lower that metal by about 10 meV per Pd atom) and fcc Cu.", "Our list of phases has no other structure of this formula, so none was compared."], "values": {"formation_energy_eV_per_atom": -0.267, "energy_above_hull_meV_per_atom": 35, "cohesive_energy_eV_per_atom": 4.02, "band_gap_eV": 0.0, "states_at_fermi_level_per_eV_per_atom": 0.63, "unenhanced_sommerfeld_coefficient_mJ_per_K2_per_mol_of_atoms": 1.47, "density_g_per_cm3": 9.99, "volume_Å3_per_atom": 14.2, "magnetic_order": "none", "dimensions_of_bonding": 3, "is_polar": false, "nearest_neighbours_Å": {"Mg–Pd": 2.68, "Pd–Cu": 2.68, "Pd–Pd": 2.68}, "neighbours": {"Mg": "8 Pd at 2.68 Å and 4 Cu at 2.80 Å [cuboctahedron]", "Pd1": "8 Pd at 2.68 Å and 4 Cu at 2.80 Å [cuboctahedron]", "Pd2": "2 Mg at 2.68 Å, 6 Pd (2 at 2.68 and 4 at 2.80 Å) and 4 Cu at 2.68 Å [cuboctahedron]", "Cu": "10 Pd (8 at 2.68 and 2 at 2.80 Å) and 2 Mg at 2.80 Å [cuboctahedron]"}, "shortest_distances_of_other_pairs_Å": {"Cu–Cu": 3.62}, "lowest_mixture_of_other_formulas": [{"formula": "MgPd6Cu5", "space_group": "Cmmm", "share_of_atoms": 0.6, "formation_energy_eV_per_atom": -0.258, "structure_is_from": "OQMD"}, {"formula": "MgPd5", "space_group": "Cmmm", "share_of_atoms": 0.3, "formation_energy_eV_per_atom": -0.334, "structure_is_from": "Alexandria"}, {"formula": "MgPd3", "space_group": "I4/mmm", "share_of_atoms": 0.1, "formation_energy_eV_per_atom": -0.471, "structure_is_from": "the Materials Project"}], "energy_above_that_mixture_meV_per_atom": 35}, "structure": {"cell": {"a": 5.603, "c": 7.236}, "sites": [["Mg", "2a", 0, 0, 0], ["Pd", "2b", 0, 0, 0.5], ["Pd", "8f", 0.25, 0.25, 0.25], ["Cu", "4c", 0, 0.5, 0]], "relaxed_in": "r²SCAN", "before_relaxation": {"source": "a calculated one from the Alexandria database", "space_group": "I4/mmm", "cell": {"a": 5.672, "c": 7.333}, "sites": [["Mg", "2a", 0, 0, 0], ["Pd", "2b", 0, 0, 0.5], ["Pd", "8f", 0.25, 0.25, 0.25], ["Cu", "4c", 0, 0.5, 0]]}}, "notes_on_the_results": {"notes": ["No lower state came from starting with parallel or opposed spins."]}, "run_times": {"relaxation_and_ground_state": ["The learned potential PET-MAD, first guess at the structure, which DFT may not use (8 atoms): 13 s on 4 vCPUs (Intel Xeon).", "r²SCAN single point, 10 runs: from 6 s (8 atoms, 300 k-points, light settings) to 20 s (16 atoms, 150 k-points, spin-polarised, light settings) on 4 vCPUs (AMD EPYC), summing to 1.8 min.", "r²SCAN single point, 2 runs (16 atoms, spin-polarised, light settings): 9 s (192 k-points) and 18 s (256 k-points) on 16 vCPUs (AMD EPYC).", "r²SCAN relaxation (8 atoms, 7×7×7 k-mesh, 6 steps): 12 s on 4 vCPUs (AMD EPYC).", "r²SCAN single point with band energies (8 atoms, 384 k-points, bands at 163 k-points): 21 s on 4 vCPUs (AMD EPYC).", "Together these used 17 vCPU-minutes."]}}